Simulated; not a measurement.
{"formula": "K2ZnSe2", "space_group": "Ibam", "property": "orbital make-up of the electronic states", "method": {"name": "r²SCAN+rVV10, with Löwdin's projections of the states", "program": "our DFT code", "known_error": "In our tests on 61 crystals, our DFT code and VASP agreed within 0.05 eV on a centre and 1 point on a share nine times in ten, but another choice of orbitals often changes a share by 10 to 60% of itself, and typically moves a centre by 0.1 eV, or by 0.3 for an early metal's d and 0.7 for a metal's p."}, "notes": ["Our DFT code projects the states on free atoms' orbitals, made orthogonal by Löwdin's method, and our own script averages over energy, so counts and shares are approximate.", "A shell's centre is the mean energy of the middle 80% of its filled states, over all its element's atoms, and its marks are the means around their 10% and 90% points. Its count includes its share of the bonds, so a formally empty shell has one too.", "In our tests against measurement (in arXiv:1505.05245 and arXiv:2007.11150), r²SCAN put the d states of Zn and Cd 1.6 to 3.2 eV too high.", "Energies are from the valence-band top, and states are counted down to −17 eV. A shell may have gaps between its marks, so its centre is a mean and needn't be a level. Weight in a distant band can pull a mark far out, and the centre too.", "The shares of the highest filled and the lowest empty state are means over any states that are degenerate with them. Those within 0.3 eV can differ, since a flatter band nearby can outweigh that state.", "These states are calculated without spin–orbit coupling, which would split Se 4p.", "The remaining notes are on the crystal's structure and ground state.", "The gap in r²SCAN+rVV10 is typically 20 to 30% too narrow, by our tests."], "caution": "Some of these results are doubtful; see the notes after them.", "values": {"filled_shells": {"K 3p": {"electrons_per_atom": 6.0, "centre_eV": -13.28, "lower_mark_eV": -13.4, "upper_mark_eV": -13.2}, "Zn 3d": {"electrons_per_atom": 10.0, "centre_eV": -5.95, "lower_mark_eV": -6.1, "upper_mark_eV": -5.8}, "Se 4p": {"electrons_per_atom": 5.3, "centre_eV": -1.22, "lower_mark_eV": -3.5, "upper_mark_eV": -0.2}}, "shares_within_0.3_eV_of_the_valence_band_top_percent": {"Se 4p": 94, "Zn 3d": 3, "the rest": 3}, "shares_within_0.3_eV_of_the_conduction_band_bottom_percent": {"Se 4p": 8, "the rest": 92}, "shares_of_the_highest_filled_state_percent": {"Se 4p": 94, "Zn 3d": 4, "the rest": 2}, "shares_of_the_lowest_empty_state_percent": {"Se 4p": 3, "the rest": 97}}, "structure": {"cell": {"a": 6.851, "b": 13.095, "c": 6.401}, "sites": [["K", "8j", 0.174, 0.356, 0], ["Zn", "4a", 0, 0, 0.25], ["Se", "8j", 0.1924, 0.105, 0]], "relaxed_in": "r²SCAN+rVV10", "starting_structure": "a calculated one from the Materials Project"}, "ground_state": {"method": "r²SCAN+rVV10", "program": "our DFT code", "energy_above_hull_meV_per_atom": 0, "magnetic_order": "none"}, "notes_on_the_results": {"notes": ["The highest energy at which K 3p holds most of the states is −13.17 eV, and the next band begins 1.05 eV above that.", "The rest of the states lies in shells that aren't named, such as most elements' outer s, or in no orbital, as between the atoms. At the conduction-band bottom it is so large that the named shells are a poor description. Most metals' empty p shells aren't projected on, so their neighbours' counts and shares take in part of that weight."]}, "run_times": {"this_property": ["Our DFT code, r²SCAN+rVV10 single point with density of states (10 atoms, 5×5×5 k-mesh, 10×10×10 k-mesh for the density of states): 37 s on 16 vCPUs (Intel Xeon)."]}}